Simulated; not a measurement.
{"material": "amorphous SiO₂/largely crystalline HfO₂ with an oxide layer of 75% B and 25% Ce", "family": "dipole layers between amorphous silica and largely crystalline hafnia", "design": {"dopant": "B", "codopant": "Ce", "share": 25}, "added_cations_1e14_per_cm2": {"B": 5.44, "Ce": 1.81}, "method": "Learned potentials made this structure. NEP89 quenched the two films, and PET-MAD relaxed them, and then, with every mass set to 25 u, melted the middle of the stack at 5000 K, held it at 3200 K for 4.5 ps, cooled it to 1400 K in 9 ps and then to 100 K, and relaxed it. r²SCAN at 500 eV (PAW, Γ point, dipole correction) then relaxed it for up to 12 steps, towards 0.12 eV/Å. Atoms tagged 0 stayed where the potentials put them, and those tagged 2 moved as one body. The undoped stacks' and crystalline oxides' values were calculated beforehand in the DFT code, with the same PAW files. A threshold shift is the vacuum step of a blank, which is the same stack with a layer of HfO₂, less this stack's.", "check_against_measurements": "This method missed its check: for six elements, differences between mean shifts were 0.32 V off, where 0.25 was allowed and predicting no change gives 0.44. That supports a large change's direction, and not its size. The other quantities are unchecked. No measured shift was compared for B. No measured shift was compared for Ce.", "limits": "There is no silicon channel, gate metal or fixed charge, and the layer was put at the interface by hand. The potentials have no explicit long-range electrostatics. PET-MAD's energies favour large dipoles more than r²SCAN's do, so it probably exaggerates differences between layers. The slab's free faces can set its gap. The melt's height is fixed by an assumed volume for each oxide, which the added thickness mostly repeats.", "note": "This is one small glass. Its step scatters from glass to glass by 0.6 to 1.2 V, depending on the layer, so only the mean of many is a prediction. A state's shares are as the DFT code divides it among the atoms, and another division would give other shares.", "zero_of_the_shifts": "The blank only adds HfO₂ to HfO₂, which should shift nothing, yet its vacuum step lies 0.26 ± 0.05 V from that of the stack with no layer, for an unknown cause. So the zero of these shifts is unsure by about that much, and those from the blank were mostly more negative than the measured ones.", "threshold_shift_of_all_cells_V": {"mean": -0.508, "standard_error": 0.073, "cells": 122, "mean_from_the_stack_with_no_layer": -0.241}, "r2SCAN": {"vacuum_step_hafnia_less_silica_eV": -1.105, "slab_gap_eV": 1.304, "highest_filled_state_shares": {"Si": 0.01, "O": 0.95, "Hf": 0.03, "Ce": 0.0, "B": 0.01}, "lowest_empty_state_shares": {"Si": 0.0, "O": 0.02, "Hf": 0.0, "Ce": 0.97, "B": 0.0}, "threshold_shift_V": -0.828, "largest_force_left_eV_per_angstrom": 0.835, "dopants": {"B": {"effective_coordination_number": 3.12, "oxygen_bond_angstrom": 1.386, "share_of_its_oxygens_on_Si": 0.31, "share_of_its_oxygens_on_Hf": 0.38}, "Ce": {"effective_coordination_number": 4.19, "oxygen_bond_angstrom": 2.187, "share_of_its_oxygens_on_Si": 0.56, "share_of_its_oxygens_on_Hf": 0.22}}, "Si_O_Si_bridges": 42, "oxygens_on_one_Si": 12, "O_O_bonds": 0}, "structure_from_the_learned_potentials": {"cell_angstrom": [10.5, 10.5, 29.0], "elements": "Si O O O O Si Si O O O Si O Si O O Si Si O Si Si O O O O O O O Si O O Si O O O O O O O Si O Si Si O O Si O Si O O O O Si O O O O Si O O O Si O O Si O O Si O O Si Si Si O Hf Hf O O O O O O O O Hf O Hf O O O O O Hf O Hf O Hf O O O O O Hf Hf O O Hf Hf O O O O O Hf Hf O O O O Hf Hf O O O O Hf Hf O O O O Hf Hf O O Hf Hf O Hf Hf O O O Hf O O O O O O Ce B B O O O B O O B O Ce B B O O", "tags": "000001011011011100101010101100101100001101100101011011011110000110100100221222121111112221212121122121112212111222111122122112111222222112212211111111111111111111111", "positions_angstrom": [[2.89, 8.423, 5.909], [7.888, 6.806, 6.257], [8.286, 2.009, 7.235], [9.665, 8.575, 5.761], [4.387, 8.602, 5.334], [0.923, 0.72, 13.271], [6.776, 9.222, 8.79], [4.501, 3.687, 10.094], [0.279, 4.15, 15.576], [8.072, 8.752, 7.926], [0.216, 9.62, 15.924], [10.102, 4.112, 10.012], [1.938, 3.24, 6.976], [7.267, 0.157, 9.331], [7.166, 1.711, 13.957], [8.759, 4.901, 9.83], [1.843, 8.073, 8.45], [3.144, 2.26, 6.496], [7.83, 3.031, 14.658], [1.388, 6.0, 6.451], [6.288, 2.071, 10.686], [4.971, 0.527, 5.744], [4.301, 8.902, 11.608], [1.742, 9.541, 5.552], [7.614, 5.074, 10.837], [8.966, 5.626, 8.445], [0.878, 4.875, 13.164], [0.071, 3.745, 14.023], [0.643, 9.047, 7.909], [0.4, 2.81, 6.672], [10.41, 1.246, 10.487], [2.182, 4.626, 6.213], [4.367, 6.509, 10.733], [8.963, 3.797, 13.78], [7.006, 9.18, 5.499], [5.868, 2.868, 6.188], [1.496, 6.551, 7.982], [10.315, 5.756, 6.153], [3.302, 7.675, 11.16], [6.366, 8.316, 10.043], [8.16, 8.385, 6.332], [7.332, 0.834, 10.79], [8.839, 1.424, 10.935], [10.125, 0.452, 6.281], [8.85, 5.644, 6.822], [1.103, 2.331, 10.71], [0.329, 9.528, 6.371], [2.268, 8.18, 9.989], [4.987, 1.571, 8.247], [0.482, 2.264, 13.533], [1.312, 8.481, 16.257], [9.874, 1.693, 7.253], [0.429, 0.251, 11.726], [6.724, 10.223, 11.818], [2.157, 7.042, 5.474], [5.393, 2.596, 16.199], [5.934, 8.805, 11.559], [1.932, 4.912, 10.801], [6.489, 9.026, 14.595], [5.635, 9.435, 7.664], [4.702, 1.822, 6.655], [6.578, 3.609, 8.55], [3.113, 8.473, 7.526], [2.184, 5.367, 12.362], [6.595, 4.123, 14.797], [1.97, 3.516, 8.561], [1.233, 3.751, 9.977], [10.328, 1.296, 8.738], [8.047, 4.34, 6.358], [5.497, 2.668, 9.382], [7.188, 3.207, 7.08], [5.518, 9.542, 6.05], [3.473, 2.136, 21.839], [10.472, 0.665, 23.232], [1.776, 7.502, 18.053], [6.968, 2.135, 21.843], [5.217, 4.623, 23.609], [5.223, 7.064, 23.66], [5.246, 0.782, 19.791], [5.224, 9.872, 23.605], [3.556, 1.085, 18.007], [4.819, 4.923, 16.111], [8.567, 8.764, 19.999], [3.44, 10.168, 19.519], [8.312, 7.58, 14.159], [0.133, 4.65, 19.418], [10.469, 4.663, 21.652], [10.467, 7.387, 21.846], [10.477, 9.914, 21.648], [6.944, 3.527, 18.157], [1.725, 9.869, 23.603], [5.177, 7.457, 18.457], [3.47, 4.664, 21.653], [3.377, 4.905, 19.6], [10.47, 2.138, 21.846], [6.999, 4.916, 19.561], [1.779, 8.762, 19.962], [3.47, 7.384, 21.849], [8.718, 4.623, 23.607], [6.782, 6.274, 18.067], [6.974, 7.382, 21.84], [1.663, 1.736, 17.582], [8.483, 7.467, 18.16], [1.791, 3.544, 20.029], [1.724, 1.811, 23.655], [3.473, 0.665, 23.23], [5.177, 2.298, 18.316], [8.716, 7.067, 23.666], [5.113, 6.056, 19.895], [2.256, 1.48, 15.71], [8.751, 3.485, 19.947], [3.476, 9.909, 21.648], [6.971, 5.917, 23.236], [8.719, 3.253, 22.134], [5.154, 3.524, 19.99], [3.612, 4.738, 12.826], [3.516, 8.699, 18.088], [8.835, 0.695, 19.302], [6.969, 0.667, 23.234], [8.72, 8.503, 22.131], [0.278, 10.264, 14.416], [1.718, 4.619, 23.608], [8.724, 9.876, 23.599], [5.238, 8.766, 20.018], [8.574, 2.323, 18.089], [1.72, 8.5, 22.131], [6.81, 8.778, 17.968], [0.256, 0.246, 17.169], [1.694, 6.084, 19.669], [5.218, 1.816, 23.662], [5.219, 3.255, 22.134], [5.223, 8.501, 22.132], [1.714, 7.062, 23.661], [6.971, 9.913, 21.651], [10.466, 5.915, 23.237], [6.951, 10.153, 19.479], [1.551, 0.699, 19.386], [1.721, 3.253, 22.132], [3.467, 5.915, 23.239], [8.911, 5.921, 19.388], [8.718, 1.816, 23.661], [6.971, 4.66, 21.652], [10.459, 9.903, 19.506], [3.558, 6.163, 17.754], [2.35, 7.002, 12.309], [3.522, 3.758, 17.861], [6.797, 0.98, 17.8], [8.839, 6.775, 16.32], [2.53, 0.629, 13.488], [6.319, 0.471, 15.476], [7.113, 8.12, 13.818], [5.578, 3.874, 15.716], [0.051, 3.003, 18.076], [6.521, 7.701, 12.6], [10.389, 8.234, 18.373], [3.601, 4.893, 16.837], [9.152, 9.051, 15.921], [0.741, 5.585, 17.455], [3.038, 0.854, 14.768], [2.464, 4.856, 15.977], [5.353, 4.92, 11.66], [1.152, 4.89, 16.334], [8.788, 7.771, 15.444], [4.3, 0.402, 15.03], [8.406, 2.424, 16.062]]}, "structure_after_r2SCAN": {"cell_angstrom": [10.5, 10.5, 29.0], "elements": "Si O O O O Si Si O O O Si O Si O O Si Si O Si Si O O O O O O O Si O O Si O O O O O O O Si O Si Si O O Si O Si O O O O Si O O O O Si O O O Si O O Si O O Si O O Si Si Si O Hf Hf O O O O O O O O Hf O Hf O O O O O Hf O Hf O Hf O O O O O Hf Hf O O Hf Hf O O O O O Hf Hf O O O O Hf Hf O O O O Hf Hf O O O O Hf Hf O O Hf Hf O Hf Hf O O O Hf O O O O O O Ce B B O O O B O O B O Ce B B O O", "tags": "000001011011011100101010101100101100001101100101011011011110000110100100221222121111112221212121122121112212111222111122122112111222222112212211111111111111111111111", "positions_angstrom": [[2.89, 8.423, 5.909], [7.888, 6.806, 6.257], [8.286, 2.009, 7.235], [9.665, 8.575, 5.761], [4.387, 8.602, 5.334], [1.064, 0.421, 12.836], [6.776, 9.222, 8.79], [4.521, 3.654, 10.061], [0.044, 3.724, 15.127], [8.072, 8.752, 7.926], [0.437, 9.074, 15.332], [10.08, 4.081, 9.978], [1.938, 3.24, 6.976], [7.198, 0.029, 9.617], [7.332, 1.291, 12.861], [8.746, 4.875, 9.81], [1.843, 8.073, 8.45], [3.144, 2.26, 6.496], [7.818, 2.562, 13.785], [1.388, 6.0, 6.451], [6.249, 1.998, 10.706], [4.971, 0.527, 5.744], [4.199, 8.755, 11.574], [1.742, 9.541, 5.552], [7.598, 5.033, 10.812], [8.966, 5.626, 8.445], [0.866, 4.561, 12.89], [0.014, 3.365, 13.561], [0.643, 9.047, 7.909], [0.4, 2.81, 6.672], [10.389, 1.178, 10.386], [2.182, 4.626, 6.213], [4.25, 6.406, 10.674], [8.956, 3.481, 13.116], [7.006, 9.18, 5.499], [5.868, 2.868, 6.188], [1.496, 6.551, 7.982], [10.315, 5.756, 6.153], [3.188, 7.551, 11.138], [6.258, 8.158, 9.89], [8.16, 8.385, 6.332], [7.295, 0.776, 11.161], [8.876, 1.303, 10.91], [10.125, 0.452, 6.281], [8.85, 5.644, 6.822], [1.052, 2.304, 10.711], [0.329, 9.528, 6.371], [2.176, 8.131, 10.004], [4.987, 1.571, 8.247], [0.411, 1.844, 13.262], [1.471, 7.881, 15.639], [9.874, 1.693, 7.253], [0.545, -0.008, 11.326], [6.602, 9.869, 11.924], [2.157, 7.042, 5.474], [5.45, 2.009, 15.436], [5.799, 8.537, 11.4], [1.95, 4.902, 10.664], [6.525, 8.338, 14.434], [5.635, 9.435, 7.664], [4.702, 1.822, 6.655], [6.578, 3.609, 8.55], [3.113, 8.473, 7.526], [2.172, 5.235, 12.241], [6.462, 3.534, 13.899], [1.97, 3.516, 8.561], [1.199, 3.706, 9.95], [10.328, 1.296, 8.738], [8.047, 4.34, 6.358], [5.536, 2.612, 9.389], [7.188, 3.207, 7.08], [5.518, 9.542, 6.05], [3.568, 1.438, 21.09], [10.567, -0.032, 22.484], [1.878, 6.888, 17.417], [7.063, 1.438, 21.095], [5.312, 3.926, 22.86], [5.318, 6.367, 22.911], [5.411, 0.129, 19.054], [5.319, 9.175, 22.857], [3.672, 0.428, 17.359], [4.735, 4.288, 15.316], [8.678, 8.124, 19.27], [3.579, 9.485, 18.803], [8.346, 7.14, 13.521], [0.182, 4.007, 18.747], [10.564, 3.966, 20.903], [10.562, 6.689, 21.098], [10.572, 9.217, 20.899], [7.038, 2.854, 17.381], [1.82, 9.172, 22.854], [5.296, 6.785, 17.706], [3.564, 3.967, 20.905], [3.465, 4.246, 18.875], [10.565, 1.441, 21.097], [7.075, 4.224, 18.821], [1.89, 8.098, 19.204], [3.565, 6.687, 21.101], [8.813, 3.926, 22.859], [6.901, 5.572, 17.314], [7.069, 6.685, 21.092], [1.831, 1.272, 17.127], [8.598, 6.795, 17.511], [1.887, 2.803, 19.193], [1.819, 1.114, 22.907], [3.568, -0.032, 22.482], [5.288, 1.621, 17.573], [8.811, 6.37, 22.918], [5.212, 5.389, 19.138], [2.399, 1.074, 15.22], [8.804, 2.79, 19.184], [3.571, 9.212, 20.9], [7.066, 5.219, 22.487], [8.814, 2.556, 21.386], [5.252, 2.849, 19.225], [3.592, 4.624, 12.716], [3.657, 8.031, 17.367], [8.902, 0.062, 18.515], [7.064, -0.03, 22.486], [8.815, 7.806, 21.383], [0.637, 9.787, 13.89], [1.813, 3.922, 22.859], [8.819, 9.178, 22.851], [5.34, 8.092, 19.276], [8.65, 1.672, 17.276], [1.814, 7.803, 21.383], [6.948, 8.072, 17.297], [0.429, -0.331, 16.597], [1.81, 5.397, 19.055], [5.313, 1.119, 22.913], [5.314, 2.558, 21.385], [5.318, 7.804, 21.384], [1.809, 6.364, 22.913], [7.066, 9.215, 20.902], [10.56, 5.218, 22.489], [7.072, 9.482, 18.745], [1.694, 0.058, 18.795], [1.816, 2.556, 21.383], [3.562, 5.217, 22.49], [8.974, 5.255, 18.755], [8.813, 1.118, 22.912], [7.066, 3.963, 20.904], [10.564, 9.307, 18.763], [3.592, 5.482, 17.039], [2.258, 6.87, 12.301], [3.565, 3.083, 17.125], [6.876, 0.298, 16.959], [8.997, 6.292, 15.624], [2.677, 0.533, 12.93], [6.385, -0.057, 14.66], [7.073, 7.57, 13.459], [5.514, 3.268, 14.915], [0.068, 2.404, 17.349], [6.298, 7.261, 12.332], [10.478, 7.627, 17.673], [3.556, 4.245, 16.125], [9.367, 8.572, 15.174], [0.733, 5.06, 16.915], [3.152, 0.52, 14.236], [2.338, 4.209, 15.369], [5.36, 4.864, 11.598], [1.052, 4.346, 15.789], [8.947, 7.31, 14.772], [4.356, -0.122, 14.433], [8.266, 1.806, 15.158]]}, "run_times": ["melt and quench of 2 cells with the learned potential PET-MAD, 64 runs (165 atoms): 2,127 to 4,550 s each on 4 vCPUs (AMD EPYC, Intel Xeon).", "r²SCAN relaxation, 126 runs (165 atoms): 375 to 9,217 s each on 16 vCPUs (AMD EPYC, Intel Xeon).", "HSE06 single point, 3 runs (165 atoms): 893 to 955 s each on 16 vCPUs (Intel Xeon).", "r²SCAN relaxation, with no result as it passed its time limit: 21,604 s on 16 vCPUs (Intel Xeon)."]}